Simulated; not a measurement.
{"formula": "AgPO3", "space_group": "Pnma", "property": "relaxed structure and formation energy", "method": {"name": "r²SCAN", "program": "dft", "known_error": "On oxides and halides in our tests, it missed measured formation enthalpies by 0.07 eV per atom and volumes by 1% on average. Its competing phases and elements may have used any of our builds. Put on one zero, their energies agreed within 0.13 meV per atom in nine of ten, but about one magnetic run in fifty ended in another state."}, "notes": ["The hull is built from a list of measured and predicted phases of these elements, in the same method. Most of those were relaxed by a learned potential and then loosely by DFT, which in a few left the potential's cell as it was.", "In our tests the cohesive energies of 22 transition metals missed by 0.4 eV per atom on average, and a compound carries its elements' errors in proportion.", "A label such as O1 counts that element's sites, in the structure's order.", "The formation energy is relative to fcc Ag, black P (measured enthalpies usually start from red P or else from white P, which lies higher) and O₂ molecules.", "r²SCAN puts Cu's and Ag's filled d levels too high, so such a compound's gap is typically 0.8 to 1.5 eV too narrow, and can close."], "caution": "Some of these results are doubtful; see the notes after them.", "values": {"formation_energy_eV_per_atom": -1.647, "energy_above_hull_meV_per_atom": 60, "cohesive_energy_eV_per_atom": 4.6, "band_gap_eV": 2.4, "gap_is_direct": true, "least_direct_gap_eV": 2.4, "density_g_per_cm3": 4.48, "volume_Å3_per_atom": 13.86, "magnetic_order": "none", "dimensions_of_bonding": 3, "is_polar": false, "nearest_neighbours_Å": {"P–O": 1.49, "Ag–O": 2.18}, "neighbours": {"Ag": "6 O (2 at 2.18, 2 at 3.00 and 2 at 3.01 Å, the nearest two 180° apart) [4 more O at 3.37 to 3.45 Å]", "P": "4 O (2 at 1.49, 1 at 1.60 and 1 at 1.61 Å)", "O1": "2 P at 1.60 and 1.61 Å (131° apart) and 2 Ag at 3.01 Å", "O2": "1 P at 1.49 Å and 2 Ag at 2.18 and 3.00 Å"}, "shortest_distances_of_other_pairs_Å": {"Ag–P": 3.13, "Ag–Ag": 3.51}, "lowest_mixture_of_other_formulas": [{"formula": "Ag2P3O9", "space_group": "P6_3/mcm", "share_of_atoms": 0.933, "formation_energy_eV_per_atom": -1.764, "structure_is_from": "Alexandria"}, {"formula": "Ag", "share_of_atoms": 0.067}], "energy_above_that_mixture_meV_per_atom": -1}, "measured": ["Measured on AgPO3 (P21/c): volume 13.24 Å³/atom (293 K, diffraction)."], "structure": {"cell": {"a": 4.459, "b": 11.452, "c": 5.431}, "sites": [["Ag", "4a", 0, 0, 0], ["P", "4c", 0.2673, 0.25, 0.0752], ["O", "4c", 0.421, 0.25, 0.3442], ["O", "8d", 0.3346, 0.1368, 0.9508]], "relaxed_in": "r²SCAN", "before_relaxation": {"source": "a calculated one from the Alexandria database", "space_group": "Pnma", "cell": {"a": 4.56, "b": 12.415, "c": 6.023}, "sites": [["Ag", "4a", 0, 0, 0], ["P", "4c", 0.1679, 0.25, 0.0905], ["O", "4c", 0.3299, 0.25, 0.3307], ["O", "8d", 0.2346, 0.1466, 0.9706]]}}, "notes_on_the_results": {"notes": ["DFT reaches this structure both by itself and after a learned potential has taken the relaxation's first steps. No distortion of lower symmetry was looked for, except any that an order of spins or orbitals brings, so the crystal may be unstable against one.", "The crystal's relaxation moved far from the starting structure.", "Through its 6 O, Ag shares edges with 2 P, and corners with 6 Ag (Ag–O–Ag 84 to 144°) and 4 P. Through its 4 O, P shares edges with 2 Ag, and corners with 4 Ag and 2 P (P–O–P 131°).", "The crystal lies 60 meV per atom above another structure of this formula, a measured one (COD 2229539) in space group P2_1/c. That structure has a formation energy of −1.708 eV per atom and 13.2 Å³ per atom, and is listed with 40 atoms in its primitive cell. On its own mesh of k-points, that structure's gap is 2.5 eV in r²SCAN.", "No moments survive from a start with parallel spins.", "The band gap is direct, at Γ."]}, "run_times": {"relaxation_and_ground_state": ["The learned potential PET-MAD, first guess at the structure, which DFT may not use (20 atoms): 45 s on 4 vCPUs (AMD EPYC).", "r²SCAN single point, 3 runs (20 atoms): from 19 s (40 k-points, spin-polarised) to 20 s (168 k-points) on 4 vCPUs (AMD EPYC), summing to 58 s.", "r²SCAN relaxation (20 atoms, 40 k-points, 8 steps): 12 s on 16 vCPUs (AMD EPYC).", "r²SCAN relaxation, 2 runs (20 atoms, 24 k-points): 12 s (2 steps) and 29 s (9 steps) on 4 vCPUs (AMD EPYC).", "r²SCAN single point with band energies (20 atoms, 40 k-points, bands at 66 k-points): 9 s on 16 vCPUs (AMD EPYC).", "r²SCAN single point with band energies (20 atoms, 40 k-points, bands at 4 k-points): 12 s on 4 vCPUs (AMD EPYC).", "Together these used 16 vCPU-minutes."]}}